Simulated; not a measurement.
{"film": "amorphous In–Ga–Zn oxide (In:Ga:Zn = 5:1:6)", "defect": "one H in an oxygen vacancy", "method": "Plane-wave PAW DFT in VASP 6.6.1, with the potentials In_d, Ga_d_GW, Zn, O and H, at 450 eV, in a periodic amorphous cell of about 72 metal atoms, made self-consistent at the one k-point (¼, ¼, ¼). Each run begins with a rough one in PBEsol, which in a charged cell gives a BRMIX warning, as it starts from neutral atoms. Every run is a single point at a structure that r²SCAN relaxed in our DFT code, in a cell that a learned potential had quenched. A defect's structure is a minimum from a search about one site. It needn't be the lowest there, nor its charge the stable one. The cell has one defect for about 100 O, and a uniform background cancels any charge. Its O are matched to the perfect film's by the least movement, which also names any vacant site, and a distance from the defect is from the nearest of that site and its H. r²SCAN and LAK are meta-GGAs, and HSE06 is a screened hybrid. A quadrupole coupling, as NMR sees it, is C_Q = eQV_zz/h, where V_zz is the largest principal value in size of the electric field gradient at the nucleus, with the atoms at rest and no spin. η is that tensor's asymmetry, from 0 to 1, and near 1 the sign of C_Q means little. Q is 2.85783 for ²H, −25.58 for ¹⁷O, 772 for ¹¹⁵In, 107 for ⁷¹Ga and 122 for ⁶⁷Zn, in mb (Pyykkö, Mol. Phys. 116, 1328, 2018), the last good to 8%. The cores are frozen, so their polarisation is left out. The atoms described are any H, any hydroxyl's O, the nearest metal to any H on metal and, where electrons are trapped, the nearby metal or pair of metals whose spheres gain most s electrons in r²SCAN. Beside an H, those must also match the metals that hold the electrons in our DFT code. If that leaves no O or no metal, the most changed one is added, which is that within 4 Å whose 1s level the defect moves most, up or down. In, Ga and Zn count as bonded to O within 2.65, 2.35 and 2.5 Å, and to H within 2.45, 2.2 and 2.25, and H to O within 1.3.", "film's_making": "The film is modelled by 7 cubic, periodic and stoichiometric cells of 162 atoms, with no surface and no hydrogen of their own. A learned potential cooled each from a melt, at 10 K/ps from 1,900 to 700 K, at no pressure. 1 more of this film's cells was dropped for beginning to crystallise. r²SCAN relaxed the cells to zero pressure, though a cube keeps a shear stress of about 1 GPa, and aged them: it put a vacancy (neutral, and +2) or a proton at each O, or a hydride beside each metal atom, relaxed, undid that and relaxed again, and kept any form that was over 0.04 eV lower with no O–O or metal–metal bond. A wider search can still find lower ones. A sputtered or ALD film isn't made so, and its structure may differ.", "known_errors": "Against PySCF's r²SCAN with all electrons in 11 small molecules, the gradients at In, Ga and Zn were on average 10 to 12% too small with the usual potentials, and 2 to 4% with semicore ones, which free the next s and p shells. With either they were about 4% too small at O, and 3% too large at H. In four cells of amorphous InGaZnO₄, semicore potentials raised In's by 10%, Ga's by 9% and Zn's by 4%. No value here is corrected for that. In five defects' cells with the usual potentials, a cutoff of 600 eV or four k-points moved an element's in r²SCAN by under 1% on average. No larger cell was tried, and no second code has repeated a film.", "lab_check": "Against seven measured couplings of Zn, Ga and O in crystalline oxides and hydroxides, r²SCAN's median miss was 20%, which misses our bar of 15%, LAK's 20% and HSE06's 18%. r²SCAN's were 20 to 26% too small at three Ga, 43% at the one Zn, and up to 17% too large at three O. With semicore potentials, which we tried afterwards, its median miss was 18%. We found none at In or H, or in a film.", "series": "Quadrupole couplings: single H atoms in oxygen vacancies in amorphous In–Ga–Zn oxide (In:Ga:Zn = 5:1:6)", "cell": {"name": "cell 5, site 76", "atoms_with_no_defect": "In30 Ga6 Zn36 O90", "side_Å": 12.78, "film's_density_g/cm³": 6.14}, "charge": "+1", "hydrogen_is": "H on metal", "metals_about_the_vacant_site_in_the_perfect_film": "Zn4", "atoms_within_4_Å_of_the_defect_or_described_below,_by_their_numbers_in_this_cell,_xyz_in_Å": "the vacant site: 0.20 -0.31 -0.38; H 161: 0.00 0.00 0.00; Zn 65: -0.27 1.38 -1.02; Zn 54: -1.37 -0.92 0.58; Zn 51: 1.75 -0.32 0.71; Zn 37: 0.74 -1.54 -2.11; O 79: 1.90 -1.89 -0.49; O 152: -0.67 -0.44 -2.93; O 115: -0.49 -2.16 1.74; O 95: 2.21 1.65 0.63; O 74: -0.63 2.81 0.38; O 145: -2.83 0.29 0.95; O 81: -2.54 -1.54 -0.85; O 114: 1.17 1.98 -2.18; O 124: -2.11 1.72 -1.68; Zn 50: -2.04 1.96 1.53; O 94: 1.76 -0.57 2.75; O 143: 2.19 -0.66 -3.14; O 137: -0.45 -3.08 -2.27; Ga 35: -1.99 -1.75 -2.60; Zn 66: 1.42 -3.77 -0.09; Ga 30: 0.37 -1.73 3.29; O 156: -1.18 1.54 3.24; In 9: 1.24 3.39 1.32; O 98: 4.03 0.24 -0.88; In 18: -3.74 0.41 -1.12; Zn 58: 1.18 1.04 -4.00", "nuclei": [{"nucleus": "²H of atom 161", "is": "an H on metal", "neighbours_(and_how_many_O_each_metal_has)": "Zn at 1.74 Å (3 O), Zn at 1.75 Å (3 O), Zn at 1.91 Å (3 O); nearest O at 2.73 and 2.82 Å", "C_Q_MHz": {"r²SCAN": -0.043, "LAK": -0.044, "HSE06": -0.045}, "η": {"r²SCAN": 0.55, "LAK": 0.54, "HSE06": 0.54}}, {"nucleus": "¹⁷O of atom 79", "is": "the most changed O within 4 Å", "neighbours_(and_how_many_O_each_metal_has)": "Zn at 1.98 Å (3 O), Zn at 1.99 Å (4 O), Zn at 2.02 Å (4 O), In at 2.30 Å (6 O)", "from_the_defect_Å": 2.33, "in_the_perfect_film": "Zn at 1.98 Å (5 O), Zn at 2.02 Å (4 O), In at 2.20 Å (6 O), In at 2.33 Å (5 O)", "moved_from_there_Å": 0.65, "in_the_perfect_film_in_r²SCAN": {"C_Q_MHz": 1.78, "η": 0.69}, "C_Q_MHz": {"r²SCAN": -2.29, "LAK": -2.21, "HSE06": -2.28}, "η": {"r²SCAN": 0.58, "LAK": 0.6, "HSE06": 0.59}}, {"nucleus": "⁶⁷Zn of atom 65", "is": "the nearest metal to an H on metal", "neighbours": "O at 1.94, 1.98 and 2.03 Å; H at 1.74 Å; nearest metal Zn at 3.01 Å", "from_the_defect_Å": 1.74, "in_the_perfect_film": "O at 1.91, 1.95, 1.99 and 2.04 Å; nearest metal In at 3.04 Å", "moved_from_there_Å": 0.13, "in_the_perfect_film_in_r²SCAN": {"C_Q_MHz": 16.7, "η": 0.39}, "C_Q_MHz": {"r²SCAN": -12.6, "LAK": -12.8, "HSE06": -13.0}, "η": {"r²SCAN": 0.42, "LAK": 0.44, "HSE06": 0.43}}], "other_atoms_within_4_Å": {"columns": "the atom (and its neighbours), its distance from the defect in Å, C_Q in MHz in the perfect film in r²SCAN, the same here in r²SCAN, LAK and HSE06, and η here in r²SCAN", "rows": ["Zn 54 (3 O and 1 H, was 4 O) 1.75 20.5 -21.2 -21.2 -22.1 0.41", "Zn 51 (3 O and 1 H, was 4 O) 1.89 21.6 24.7 25.1 25.0 0.84", "Zn 37 (4 O) 2.19 11.2 34.2 35.0 34.5 0.17", "O 152 (InGaZn) 2.70 3.37 4.00 3.78 4.17 0.37", "O 115 (InGaZn) 2.82 4.71 4.75 4.41 4.97 0.31", "O 95 (In2Zn2) 2.83 4.57 -4.21 4.06 -4.36 1.00", "O 74 (In2Zn2) 2.91 -1.82 -1.84 -1.69 -2.03 0.29", "O 145 (InZn3) 3.00 1.32 1.66 1.66 1.71 0.44", "O 81 (InGaZn2) 3.04 -2.91 2.07 1.93 2.09 0.84", "O 114 (In2Zn2) 3.06 0.76 -1.34 -1.28 1.41 0.93", "O 124 (In3Zn) 3.20 2.42 -1.88 -1.79 -1.96 0.93", "Zn 50 (4 O) 3.22 22.4 22.6 23.1 22.9 0.16", "O 94 (InGaZn2) 3.32 1.88 2.33 2.20 2.47 0.42", "O 143 (InGaZn2) 3.42 -1.73 -1.38 -1.34 -1.39 0.86", "O 137 (InGaZn2, was InZn3) 3.43 3.82 2.42 2.25 2.53 0.63", "Ga 35 (5 O, was 4 O) 3.44 13.7 -13.3 -13.5 -13.8 0.77", "Zn 66 (4 O, was 5 O) 3.69 -18.2 -15.0 -15.3 -15.6 0.74", "Ga 30 (4 O) 3.74 -10.3 -9.6 -9.6 -10.2 0.82", "O 156 (InZn3) 3.78 -2.81 -2.84 -2.74 -2.85 0.68", "In 9 (5 O) 3.84 -243 -214 -212 -226 0.76", "O 98 (In3Zn) 3.90 1.77 1.90 1.76 2.00 0.76", "In 18 (6 O) 3.92 227 -139 -139 -146 0.97", "Zn 58 (5 O) 3.98 21.0 18.4 18.8 18.5 0.88"]}, "run_times": ["r²SCAN ground state, with core levels and field gradients, in VASP, 2 runs (162 atoms): 504 to 658 s each on 16 vCPUs (AMD EPYC, Intel Xeon).", "LAK ground state, with core levels and field gradients, in VASP (162 atoms): 777 s on 16 vCPUs (AMD EPYC).", "HSE06 ground state, with core levels and field gradients, in VASP (162 atoms): 3,091 s on 16 vCPUs (AMD EPYC)."]}